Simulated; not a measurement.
{"reaction": "RuHI2 → RuI + HI", "what": "Reductive elimination of H–I from hydridodiiodoruthenium, in the gas", "about": "Each species is calculated as one uncharged molecule in vacuum, in its lowest form found, whatever its form in a real solid, liquid or vapour. Molecules are chosen to fill series, and some have never been made.", "series": ["Reductive elimination of H–I from MHI2, in the gas", "Reductive elimination of H–X from RuHX2, in the gas"], "method": {"program": "The DFT code, in Gaussian basis sets, with all electrons and scalar relativity (X2C).", "structures": "Shapes, conformers and spins were searched with the learned potential OrbMol-v2. The lowest few of each spin were then relaxed in PBE0-D3(BJ), which also gave the harmonic vibrations. That used x2c-TZVPPall on C and H, and the energies' basis on other atoms.", "energies": "Single points on those structures, each with a search for lower electronic states, in x2c-TZVPPall (quadruple zeta from K on) with added diffuse functions, and with no counterpoise correction. Open shells are unrestricted, and so is a singlet where that lowers it. Each species has the spin that is lowest in ωB97M-V, which is the main method. ωB97M(2) is a double hybrid. Its second-order term can fail badly for a partly filled d shell, above all in the first row.", "CCSD(T)": "On restricted Hartree–Fock orbitals, in x2c-TZVPPall, plus MP2's change on going to x2c-QZVPPall with added diffuse functions. Hf to Hg instead have cc-pwCVTZ-PP and cc-pwCVQZ-PP, with core potentials. The valence is correlated, with any shells just under it, and the rest is frozen. It isn't extrapolated to a complete basis. Where CCSD(T)'s reference wasn't Hartree–Fock's lowest determinant, both runs of MP2 kept that reference, by maximum overlap. ", "thermal_terms": "An ideal gas at 1 bar, of rigid rotors with PBE0-D3(BJ)'s unscaled harmonic vibrations. The entropy of modes under about 100 cm⁻¹ is damped by Grimme's formula. Only one conformer counts, so entropies and free energies of floppy molecules are rough. All the methods share these terms, and the spin–orbit shift.", "charges_and_bond_orders": "Intrinsic charges and spin populations come from the DFT code's own form of intrinsic atomic orbitals, and bond orders are Wiberg–Mayer indices in similar orbitals.", "spin_orbit_coupling": "Its shift is that of self-consistent two-component PBE0, in a triple-zeta basis with spin–orbit core potentials on heavy atoms. A light degenerate radical has its first-order lowering instead, and a free F, Cl or Br atom has its hydride's shift plus that lowering (an atom's from the DFT code's built-in PBE atom)."}, "check_against_measurements": "This reaction counts as unchecked, as the check had too few cases like it. On 16 measured enthalpies of reductive elimination (of H2, CH4, SiH4 or a halogen, mostly from groups 13 and 14), ωB97M-V is off by a mean of 11 kJ/mol (3.7%), and passes the marks that were set beforehand.", "check_of_the_search": "Of 139 random reactions that were searched again, with 2.5 times the effort and other random starts, 0 of 263 species and 2 of 32 saddles came out over 4 kJ/mol lower. The largest fall in a barrier was 41 kJ/mol (13%). The reaction enthalpies moved by a mean of 0.1 kJ/mol (0.04%). That leaves out 1 whose repeat hadn't ended.", "doubts": ["RuI has a degenerate ground state, whose spin–orbit lowering (about 19 kJ/mol to first order) is treated only roughly, and may be missed in part or wholly. Every method shares that error.", "Some of these results are doubtful; see the notes after them."], "products_less_reactants": {"enthalpy_at_298_K_kJ_per_mol": {"ωB97M-V": 181.3, "PBE0-D3(BJ)": 215.3, "r²SCAN-D4": 248.4, "ωB97M(2)": 212.4, "CCSD(T)": 217.9}, "agreement": "The 5 values agree on its sign. They span 67 kJ/mol, or 37% of ωB97M-V's.", "its_parts_kJ_per_mol": {"ωB97M-V electronic energy": 182.9, "spin–orbit shift": 1.1, "PBE0-D3(BJ) zero-point energy": -3.8, "heating to 298 K": 1.1}, "PBE0-D3(BJ)_entropy_at_298_K_J_per_mol_K": 123, "ωB97M-V_Gibbs_energy_at_1_bar_kJ_per_mol": {"298 K": 145, "500 K": 118, "700 K": 91}, "D3(BJ)_dispersion's_part_of_PBE0's_value_kJ_per_mol": 7.9}, "barrier": {"path": "One step, in the reactant's spin, in which a hydrogen moves from the centre to the ligand, which leaves. No other mechanism was searched, and one may be faster.", "search": "It's the lowest found in 16 tries with the learned potential OrbMol-v2, refined in PBE0-D3(BJ). It was followed downhill to both sides in PBE0-D3(BJ) too.", "check_against_measurements": "This reaction counts as unchecked, as the check had too few cases like it. A check on 9 measured activation energies (of β-hydride elimination from alkyls of B, Al and Ga, and of the decay of SiH4, Si2H6 and GeH4) missed its marks, as only 5 gave a saddle in PBE0. With ωB97M-V added for such saddles, 9 of the same cases give one, and ωB97M-V is off by a mean of 10 kJ/mol (6.3%), and most on Si2H6, whose saddle lies under its products. Its changes between like molecules are 83% off, and too few are clear for a verdict.", "notes": ["In enthalpy the saddle lies below the separate products, so parting those takes more than this barrier."], "from_the_separate_reactants_to_the_saddle_without_tunnelling": {"enthalpy_at_298_K_kJ_per_mol": {"ωB97M-V": 106.4, "PBE0-D3(BJ)": 136.2, "r²SCAN-D4": 157.7, "ωB97M(2)": 127.5, "CCSD(T)": 135.3}, "agreement": "The 5 values agree on its sign. They span 51 kJ/mol, or 48% of ωB97M-V's.", "its_parts_kJ_per_mol": {"ωB97M-V electronic energy": 108.8, "spin–orbit shift": 1.8, "PBE0-D3(BJ) zero-point energy": -4.1, "heating to 298 K": 0.0}, "PBE0-D3(BJ)_entropy_at_298_K_J_per_mol_K": 10, "ωB97M-V_Gibbs_energy_at_1_bar_kJ_per_mol": {"298 K": 103, "500 K": 102, "700 K": 101}, "D3(BJ)_dispersion's_part_of_PBE0's_value_kJ_per_mol": 0.9}, "saddle_in_PBE0-D3(BJ)": {"imaginary_wavenumber_cm⁻¹": 684, "breaking": [{"bond": "Ru–H", "length_Å": 2.677, "order": 0.09}, {"bond": "Ru–I", "length_Å": 2.679, "order": 0.39}], "forming": [{"bond": "I–H", "length_Å": 1.646, "order": 0.9}], "moving_hydrogen's_intrinsic_charge_e": 0.07, "centre's_intrinsic_charge_e": 0.27, "atoms_Å": "Ru 0.000 0.000 0.000; H 2.068 1.433 -0.914; I 2.576 0.608 0.417; I -2.444 -0.517 -0.479"}}, "rates": {"method": "Transition-state theory for this one path, with no tunnelling or recrossing. It's capped where the step or its reverse would outrun the collisions of hard spheres 5 Å across. It's the forward rate alone, in the high-pressure limit, so a small molecule at a reactor's pressure can be far slower, and a surface far faster. The rates aren't checked against measurements, and an error of 10 kJ/mol changes one 8-fold at 300 °C. The methods share their entropies, whose error can be tenfold too, and isn't in the spread.", "200 °C": {"log10_of_the_rate_per_s": {"ωB97M-V": -3.8, "PBE0-D3(BJ)": -7.5, "r²SCAN-D4": -11.2, "ωB97M(2)": -7.2, "CCSD(T)": -7.8}, "spread_across_methods_in_powers_of_ten": 7.4, "in_ωB97M-V": {"set_by": "the products' parting", "ΔH_kJ_per_mol": 181, "log10_of_the_prefactor_of_exp(−ΔH/RT)_per_s": 16.2}}, "300 °C": {"log10_of_the_rate_per_s": {"ωB97M-V": -0.3, "PBE0-D3(BJ)": -3.4, "r²SCAN-D4": -6.4, "ωB97M(2)": -3.1, "CCSD(T)": -3.6}, "spread_across_methods_in_powers_of_ten": 6.1, "in_ωB97M-V": {"set_by": "the products' parting", "ΔH_kJ_per_mol": 180, "log10_of_the_prefactor_of_exp(−ΔH/RT)_per_s": 16.2}}, "400 °C": {"log10_of_the_rate_per_s": {"ωB97M-V": 2.2, "PBE0-D3(BJ)": -0.4, "r²SCAN-D4": -3.0, "ωB97M(2)": -0.2, "CCSD(T)": -0.6}, "spread_across_methods_in_powers_of_ten": 5.2, "in_ωB97M-V": {"set_by": "the products' parting", "ΔH_kJ_per_mol": 180, "log10_of_the_prefactor_of_exp(−ΔH/RT)_per_s": 16.2}}}, "species": [{"species": "RuHI2", "name": "hydridodiiodoruthenium", "formula": "HI2Ru", "spin": "quartet", "⟨S²⟩_in_ωB97M-V": 3.771, "spins_tried": ["doublet", "quartet", "sextet"], "electronic_energies_of_other_low_spins_over_this_one_kJ_per_mol": {"broken-symmetry doublet (a mixture of spins, with ⟨S²⟩ = 1.76 in ωB97M-V)": {"ωB97M-V": 53.9, "PBE0-D3(BJ)": 52.0, "r²SCAN-D4": 43.9, "ωB97M(2)": 52.6}}, "starts_relaxed": {"by the learned potential": 42, "by DFT, until clearly higher": 15}, "in_PBE0-D3(BJ)": {"bonds_to_the_centre": [{"ligand": "H", "count": 1, "distances_Å": {"Ru–H": 1.555}, "bond_order": 0.85, "relaxed_force_constant_N_per_m": 272, "ligand's_intrinsic_charge_e": -0.02}, {"ligand": "I", "count": 2, "distances_Å": {"Ru–I": 2.527}, "bond_order": 0.9, "relaxed_force_constant_N_per_m": 183, "ligand's_intrinsic_charge_e": -0.29}], "angles_degrees": {"H–Ru–I": [91], "I–Ru–I": [178]}, "centre's_charge_e": {"intrinsic": 0.6, "Bader": 0.66}, "centre's_intrinsic_spin_population": 2.56, "dipole_moment_D": 0.51, "highest_filled_level_eV": -7.38, "orbital_gap_eV": 3.34, "zero_point_energy_kJ_per_mol": 19.0, "entropy_at_298_K_J_per_mol_K": 353, "strongest_harmonic_infrared_bands_[cm⁻¹,km/mol]": [[278, 88], [499, 3], [2154, 1]], "atoms_Å": "Ru 0.000 0.000 0.000; H 0.317 0.915 -1.216; I 2.362 0.251 0.862; I -2.380 -0.301 -0.793"}}, {"species": "RuI", "name": "ruthenium monoiodide", "formula": "IRu", "spin": "quartet", "⟨S²⟩_in_ωB97M-V": 3.76, "spins_tried": ["doublet", "quartet", "sextet"], "electronic_energies_of_other_low_spins_over_this_one_kJ_per_mol": {"broken-symmetry doublet (a mixture of spins, with ⟨S²⟩ = 1.75 in ωB97M-V)": {"ωB97M-V": 65.9, "PBE0-D3(BJ)": 65.6, "r²SCAN-D4": 60.8, "ωB97M(2)": 68.3}}, "starts_relaxed": {"by the learned potential": 30, "by DFT, until clearly higher": 3}, "in_PBE0-D3(BJ)": {"bonds_to_the_centre": [{"ligand": "I", "count": 1, "distances_Å": {"Ru–I": 2.565}, "bond_order": 0.93, "relaxed_force_constant_N_per_m": 153, "ligand's_intrinsic_charge_e": -0.42}], "centre's_charge_e": {"intrinsic": 0.42, "Bader": 0.42}, "centre's_intrinsic_spin_population": 2.97, "dipole_moment_D": 4.75, "highest_filled_level_eV": -5.99, "orbital_gap_eV": 3.11, "zero_point_energy_kJ_per_mol": 1.3, "entropy_at_298_K_J_per_mol_K": 269, "strongest_harmonic_infrared_bands_[cm⁻¹,km/mol]": [[214, 10]], "atoms_Å": "Ru 0.000 0.000 0.000; I 0.271 1.135 2.285"}}, {"species": "HI", "name": "hydrogen iodide", "formula": "HI", "smiles": "I", "spin": "singlet"}], "notes_on_the_results": {"doubts": ["ωB97M-V's reaction energy is 37 kJ/mol below CCSD(T)'s 220 (both electronic), so the main value is unsure.", "ωB97M-V's barrier is 29 kJ/mol below CCSD(T)'s 138 (both electronic), so the main value is unsure.", "The DFT code warned of RuI in CCSD(T) (reference not lowest), so that method's value is less sure.", "The DFT code warned of the saddle in CCSD(T) (large singles), so that method's value is less sure."]}, "run_times": ["search over shapes, conformers and spins, with the learned potential OrbMol-v2, 3 runs (2 to 4 atoms): 8 to 17 s each on 4 vCPUs (AMD EPYC).", "PBE0-D3(BJ) relaxations and vibrations, in the DFT code, 3 runs (2 to 4 atoms): 9 to 5,212 s each on 4 vCPUs (AMD EPYC).", "single points in four functionals, with PBE0's charges and bond orders, in the DFT code, 6 runs (2 to 4 atoms): 8 to 459 s each on 4 vCPUs (AMD EPYC).", "PBE0 single points without and with spin–orbit coupling, in the DFT code, 4 runs (2 to 4 atoms): 3 to 82 s each on 4 vCPUs (AMD EPYC).", "CCSD(T) in a triple-zeta basis, and MP2 in a quadruple-zeta one, in the DFT code, 4 runs (2 to 4 atoms): 114 to 1,741 s each on 8 vCPUs (AMD EPYC).", "CCSD(T) in a triple-zeta basis, and MP2 in a quadruple-zeta one, in the DFT code (2 atoms): 3 s on 4 vCPUs (AMD EPYC).", "search for the saddle point, with the learned potential OrbMol-v2 (4 atoms): 56 s on 4 vCPUs (AMD EPYC).", "PBE0-D3(BJ) saddle search and vibrations, in the DFT code (4 atoms): 2,056 s on 4 vCPUs (AMD EPYC)."]}